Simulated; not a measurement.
{"formula": "CsBaB3O6", "space_group": "P321", "property": "Bader charges", "method": {"name": "r²SCAN, with Bader's analysis of the density", "program": "our DFT code", "known_error": "In our tests on over 100 crystals, our DFT code's and VASP's mean charges of an element differed by 0.01 e in the median, and by about 0.3 e at most, in perchlorates, where our DFT code's match a calculation with all the electrons."}, "notes": ["Sites are numbered by element in the order of the structure's list, and are given only where an element's atoms differ by 0.05 e or more.", "A Bader charge is not an oxidation state: in a salt it's usually smaller, and in an alloy it also counts how the atoms share the space.", "Our own script averages the atoms' charges, and gives any maximum of the density on a bond between two like atoms of a non-metal or metalloid to those atoms.", "The remaining notes are on the crystal's structure and ground state.", "The gap in r²SCAN is typically 20 to 30% too narrow, by our tests."], "values": {"mean_charges_e": {"Cs": 0.89, "Ba": 1.67, "B": 2.4, "O": -1.63}, "charges_of_unlike_sites_e": {"O1": -1.66, "O2": -1.6, "O3": -1.6, "O4": -1.6, "O5": -1.66, "O6": -1.66}, "mean_basin_volumes_Å3": {"Cs": 35.8, "Ba": 23.8, "B": 1.7, "O": 17.2}}, "structure": {"cell": {"a": 12.556, "c": 7.495}, "sites": [["Cs", "3e", 0.3034, 0, 0], ["Cs", "3e", 0.635, 0, 0], ["Ba", "3f", 0.2962, 0, 0.5], ["Ba", "3f", 0.6311, 0, 0.5], ["B", "6g", 0.0417, 0.9124, 0.7143], ["B", "6g", 0.2048, 0.5791, 0.7112], ["B", "6g", 0.2666, 0.5353, 0.2902], ["O", "6g", 0.0407, 0.1245, 0.2817], ["O", "6g", 0.0853, 0.5009, 0.7041], ["O", "6g", 0.0854, 0.8367, 0.7043], ["O", "6g", 0.208, 0.414, 0.2978], ["O", "6g", 0.2061, 0.6038, 0.2867], ["O", "6g", 0.2487, 0.7066, 0.7145]], "relaxed_in": "r²SCAN", "starting_structure": "a calculated one from the Materials Project"}, "ground_state": {"method": "r²SCAN", "program": "our DFT code", "energy_above_hull_meV_per_atom": 3, "magnetic_order": "none"}, "run_times": {"this_property": ["Our DFT code, r²SCAN single point with Bader charges (66 atoms, 36 k-points): 59 s on 16 vCPUs (AMD EPYC)."]}}